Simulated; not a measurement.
{"formula": "PbBi2O6", "space_group": "P4_2/mnm", "property": "plasma frequency and Fermi velocity", "method": {"name": "r²SCAN", "program": "The DFT code and BoltzTraP2 26.3.1", "known_error": "In our tests on 28 metals, its plasma frequencies missed the measured ones by 13% in the median and were mostly too high, most of all in the magnets Fe and FeSn, at 1.7 and 2.6 times the measured."}, "notes": ["BoltzTraP2 interpolated the bands from 1240 irreducible k-points. The sums over the Fermi surface are at 300 K, without spin–orbit coupling. The plasma frequency is Drude's, unscreened. All electrons are taken to have one mean free path λ, which isn't calculated. Correlations that make electrons heavier are left out."], "caution": "The crystal's structure or ground state is in some doubt; see the notes after the results.", "values": {"plasma_frequency_eV": 1.89, "rms_fermi_velocity_1e5_m_per_s": 2.59, "resistivity_times_mean_free_path_1e-16_ohm_m2": 38.9, "lowest_plasma_frequency_eV": 1.64, "highest_plasma_frequency_eV": 2.0, "resistivity_times_mean_free_path_along_best_axis_1e-16_ohm_m2": 33.5, "resistivity_times_mean_free_path_along_worst_axis_1e-16_ohm_m2": 57.5}, "structure": {"cell": {"a": 5.063, "c": 10.479}, "sites": [["Pb", "2a", 0, 0, 0], ["Bi", "4e", 0, 0, 0.3331], ["O", "4f", 0.3065, 0.3065, 0], ["O", "8j", 0.3088, 0.3088, 0.3343]], "relaxed_in": "r²SCAN", "starting_structure": "a calculated one from the Open Quantum Materials Database"}, "ground_state": {"method": "r²SCAN", "program": "dft", "energy_above_hull_meV_per_atom": 61, "magnetic_order": "none"}, "notes_on_the_results": {"notes": ["The plasma frequency is 2.00 eV in the ab plane and 1.64 along c, with a root mean square of 1.89. On their own k-mesh, these sums have 0.31 states per eV and atom at the Fermi level.", "The resistivity times λ is 33.5 × 10⁻¹⁶ Ω m² in the ab plane and 57.5 along c, with a harmonic mean of 38.9.", "The remaining notes are on the crystal's structure and ground state.", "Learned potentials relaxed some other structures of this formula and put them higher, and DFT didn't calculate them, so one may still be lower.", "By the formula's charges, its Bi has a partly filled s shell, so in the real crystal those ions may split into two valences and open a gap. In our tests BaBiO₃, SrBiO₃ and BiO₂ were metals with one Bi site, but had gaps in lower forms with two."]}, "run_times": {"this_property": ["r²SCAN single point with band energies, 10 runs (18 atoms, 192 k-points): from 16 s (bands at 40 k-points) to 59 s (bands at 320 k-points) on 16 vCPUs (Intel Xeon), summing to 5.7 min.", "BoltzTraP2, band interpolation and Boltzmann transport, 5 runs (18 atoms, 4 bands): from 2 s (40 irreducible k-points) to 10 s (1,240 irreducible k-points) on 4 vCPUs (AMD EPYC), summing to 19 s.", "Together these used 92 vCPU-minutes."]}}